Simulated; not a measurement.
{"formula": "Ba3Sr2Ti5O15", "space_group": "C2/m", "property": "the gap in a hybrid whose share of exact exchange follows the crystal's screening", "method": {"name": "a dielectric-dependent hybrid, starting from the crystal as relaxed in r²SCAN", "program": "dft", "run_in": "DD-r²SCANH with spin–orbit coupling", "in_general": "DD-r²SCANH is r²SCAN with a share 1/ε∞ of exact exchange at every range. Elements beyond Ni bring spin–orbit coupling, except beside some lanthanides. Zero-point motion, narrowing wide gaps by up to 1 eV, is omitted. Allowing for both, over 39 solids (Riemelmoser et al., 2026, Nat. Commun. 17, 8323) its mean error was 0.1 eV for gaps under 4.5 eV and 0.4 above. HSE06 rivals it only below 2 eV. The DFT code gives the permittivity and the levels, and our own scripts find the band edges among them.", "caveats": ["This hybrid has no fitted number, but its authors chose r²SCAN as its base by agreement with measured band gaps, and this crystal may have been among those compared.", "The real crystal has Ba and Sr at random. This is an ordered model of it, in a supercell of five formula units, which isn't cubic."]}, "notes": ["The DFT code calculated the crystal as relaxed in r²SCAN, with no atom moved, in the dielectric-dependent hybrid DD-r²SCANH, which here is r²SCAN with 17.0% exact exchange at every range."], "structure": {"cell": {"a": 16.79, "b": 5.602, "c": 6.861, "beta": 105.8}, "sites": [["Ba", "2a", 0, 0, 0], ["Ba", "4i", 0.4002, 0, 0.6016], ["Sr", "4i", 0.1997, 0, 0.8006], ["Ti", "2c", 0, 0, 0.5], ["Ti", "4i", 0.2011, 0, 0.2999], ["Ti", "4i", 0.3978, 0, 0.0995], ["O", "2b", 0, 0.5, 0], ["O", "4f", 0.25, 0.25, 0.5], ["O", "4i", 0.1006, 0, 0.3996], ["O", "4i", 0.2994, 0, 0.1989], ["O", "8j", 0.0523, 0.2475, 0.7002], ["O", "8j", 0.1533, 0.2504, 0.0971]], "relaxed_in": "r²SCAN", "starting_structure": "a guess, made by putting Sr on some of the Ba sites of a supercell of BaTiO3"}, "values": {"band_gap_by_DD-r²SCANH_in_eV": 3.59, "excess_of_the_least_direct_gap_over_the_band_gap_by_DD-r²SCANH_in_eV": 0.14, "electronic_permittivity_by_r²SCAN": 5.89}, "notes_on_the_results": {"notes": ["That share is the inverse of the electronic permittivity, which by perturbation theory in r²SCAN is 5.89, the mean of the principal values 5.88, 5.89 and 5.89.", "Band gap in DD-r²SCANH, with spin–orbit coupling: 3.59 eV, indirect, from the zone-boundary point k = (1, 0, −0.5) to Γ. The least direct gap is 3.73 eV, at a point near k = (0.1, 0.06, 0.11). Without the coupling the band gap is 3.61 eV. The change that the coupling makes was found on a coarser k-mesh. Here k is in the reciprocal axes of the conventional cell."]}, "run_times": {"this_calculation": ["r²SCAN DFPT permittivity and Born charges with their ground state (25 atoms, 60 k-points, further k-points of its own for the field's response): 89 s on 16 vCPUs (AMD EPYC).", "r²SCAN-based global hybrid single point with band energies, 2 runs (25 atoms, bands at 10 k-points): 2.1 min (16 k-points) and 4.1 min (36 k-points) on 16 vCPUs (AMD EPYC).", "r²SCAN+SOC single point with band energies (25 atoms, 24 k-points, with a search for the band edges over many further k-points): 50 s on 16 vCPUs (AMD EPYC).", "r²SCAN-based global hybrid+SOC single point with band energies (25 atoms, 16 k-points, bands at 2 k-points): 2.9 min on 32 vCPUs (AMD EPYC).", "Together these used 3.8 vCPU-hours."]}}